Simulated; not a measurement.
{"formula": "NiPNO5", "space_group": "Pmn2_1", "property": "electronic permittivity and Born charges", "method": {"name": "HSE06 perturbation theory, with the ions held, on the structure from r²SCAN+U+rVV10 (U = 2.4 eV on Ni), in its magnetic order and averaged over that order's domains", "program": "dft", "known_error": "In our tests of HSE06 on 15 magnetic insulators, beside four in which it gave no value or didn't finish, the electronic permittivity was typically 6% from the measured one, and no crystal's mean error was much over 10%, except in two compounds of Eu, whose values were 20 and 51% too high, but no tested crystal was made of layers or chains."}, "notes": ["The indices and the reflectance, at normal incidence, hold well below the gap and above the vibrations, and the polarisability is by Clausius and Mossotti's relation. A single permittivity is a mean over directions, and the single index and the reflectance follow from the mean electronic permittivity. The principal indices are listed lowest first, and the birefringence is their spread.", "Tensors have x along a and y in the plane of a and b, and a Born tensor is that of the atom at its site's listed position, with a row for each direction of the field. An element's sites are numbered in the structure's order.", "The structure's stability wasn't tested in HSE06.", "The remaining notes are on the crystal's structure and ground state.", "In our tests on oxides of divalent Mn or Ni, the gap in r²SCAN with a U was mostly too narrow, by up to 1.8 eV.", "r²SCAN+U+rVV10 can choose the wrong magnetic order, or give one to a crystal that really has none."], "values": {"electronic_permittivity": 2.77, "refractive_index": 1.66, "principal_refractive_indices": [1.614, 1.643, 1.732], "birefringence": 0.118, "reflectance_below_the_gap": 0.062, "electronic_polarisability_Å3_per_formula_unit": 9.79, "electronic_permittivity_tensor": [[2.61, 0, 0], [0, 2.7, 0], [0, 0, 3.0]], "born_charges_e": [{"site": "Ni", "mean": 2.09, "tensor": [[2.8, 0, 0], [0, 1.62, -0.08], [0, -0.14, 1.85]]}, {"site": "P", "mean": 3.28, "tensor": [[3.84, 0, 0], [0, 1.93, -0.81], [0, 0.06, 4.06]]}, {"site": "N", "mean": 1.48, "tensor": [[0.23, 0, 0], [0, 3.26, 0.59], [0, -0.98, 0.94]]}, {"site": "O1", "mean": -1.56, "tensor": [[-1.16, 0, 0], [0, -1.49, 0.75], [0, 0.9, -2.04]]}, {"site": "O2", "mean": -0.31, "tensor": [[0.32, 0, 0], [0, -1.78, -1.29], [0, 0.23, 0.52]]}, {"site": "O3", "mean": -1.69, "tensor": [[-0.83, 0, 0], [0, -1.53, 0.66], [0, 0.27, -2.7]]}, {"site": "O4", "mean": -1.64, "tensor": [[-2.6, 0.33, 0.02], [0.14, -1.01, 0.01], [0.06, -0.27, -1.32]]}]}, "structure": {"cell": {"a": 6.095, "b": 6.977, "c": 5.201}, "sites": [["Ni", "2a", 0, 0.1544, 0], ["P", "2a", 0, 0.88, 0.4922], ["N", "2a", 0, 0.6972, 0.9879], ["O", "2a", 0, 0.0742, 0.3617], ["O", "2a", 0, 0.5656, 0.8687], ["O", "2a", 0, 0.9197, 0.794], ["O", "4b", 0.2042, 0.758, 0.4404]], "relaxed_in": "r²SCAN+U+rVV10 (U = 2.4 eV on Ni)", "starting_structure": "a calculated one from the Alexandria database"}, "ground_state": {"method": "r²SCAN+U+rVV10", "program": "dft", "energy_above_hull_meV_per_atom": 230, "magnetic_order": "antiferromagnetic"}, "notes_on_the_results": {"notes": ["Light that passes straight through the layers has indices of 1.614 and 1.732, which differ by 0.118."]}, "run_times": {"this_property": ["HSE06 single point (32 atoms, 12 k-points, spin-polarised): 10 min on 16 vCPUs (AMD EPYC).", "HSE06 DFPT permittivity and Born charges with their ground state (32 atoms, 12 k-points, further k-points of its own for the field's response, spin-polarised): 6.0 min on 32 vCPUs (AMD EPYC).", "Together these used 5.9 vCPU-hours."]}}